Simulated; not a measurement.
{"step": "CCN* → C2* + N*", "face": "PtSi(011)", "about": "Part of a survey of atoms and small clusters of C, B, Si and P, some with N or O, which a precursor or co-reactant might leave in the thermal atomic layer deposition of PtSi on itself. The slab was cut from the crystal at rev-vdW-DF2's lattice (a = 5.657, b = 3.626, c = 5.967 Å), and is 8.2 Å thick, with its lowest 50% of atoms held and Si outermost. In rev-vdW-DF2 it had the lowest surface energy of 37 endings of 9 low-index faces that aren't polar, each in its smallest cell, at chemical potentials midway between those of the film's equilibria with its two neighbouring solids. In rev-vdW-DF2's tests of this slab with Cl, CO and an adatom, a finer k-mesh than the energies' moved an energy of adsorption by up to 0.02 eV (1.4%), and more held layers by 0.11 eV (9.7%), where the percentages are of those energies' mean size.", "method": "Plane-wave PAW DFT in our DFT code. rev-vdW-DF2 made the structures and vibrations, from starts that learned potentials proposed, and r²SCAN+rVV10, optB88-vdW and RPBE are single points on those structures. optB88-vdW is close kin to rev-vdW-DF2, so their agreement shows little, and RPBE has no dispersion, so it binds large fragments too weakly. A star marks what is adsorbed. Each fragment is alone in its cell on a clean face, where a film that grows is crowded and rough. Energies are electronic, with no zero-point energy unless they say so. The slab is Pt48Si48, with its lowest 48 atoms held, in a cell of 1.58 nm² by 22.5 Å, with a dipole correction. Its k-mesh is 2×2 shifted for structures and 2×2 shifted for energies, which are extrapolated from a Gaussian smearing of 0.2 eV. Each energy had a search for lower electronic states. rev-vdW-DF2's also tested for a magnet, and the other methods have spin only where it found one. Wavenumbers are with the slab held still, so by the reduced mass the stretch of a bond to one of its atoms is too low, by up to about half where that atom is much the lighter. Reactants and products are each at their lowest found, and apart, from runs that aren't among those timed here. Atoms count as bonded within 1.22 times the sum of their covalent radii plus 0.1 Å, and hollows of different stacking aren't told apart.", "search": "The learned potential PET-MAD began 18 scans and 40 guesses with the bonds half made, and refined the lowest, which it also tried at 24 other places. Another learned potential climbed from 32 copies of the lowest tops. DFT tried 3 of the lowest paths, and a lower one may exist. Moves between sites and conformers are taken to be faster than the step. One calculator jumped between all these structures, which is the likely cause of any warning on its trajectory's energy.", "known_errors": ["Against 15 barriers of small molecules on Ru, Rh, Ir and NiAl, derived from measurements (three are those of functionals that match molecular beams, one of them RPBE), the mean absolute error was 0.41 eV (46% of the mean size) in rev-vdW-DF2, 0.50 (55%) in r²SCAN+rVV10, 0.35 (39%) in optB88-vdW and 0.16 (18%) in RPBE. On average rev-vdW-DF2 put the 7 from the gas 0.56 eV (77%) too low, the 5 splittings on the surface 0.29 eV (31%) too low and the 3 recombinations 0.28 eV (22%) too high. In rev-vdW-DF2, 29 differences between them of over 0.2 eV (0.87 on average) were 58% off, and 86% had the right sign. So rev-vdW-DF2 missed our pass mark (0.2 eV and 25%, with differences under 50% off and 85% right in sign). RPBE met it. Trends between faces are barely tested. No measured case had a halogen, a precursor or a large ligand, or was on Mo or a silicide.", "No measured case had B, Si, P, a bare cluster or a C–C scission, and the error in an energy of formation grows with each atom.", "A random 162 steps were searched again on PET-MAD alone, about three times as hard and from another seed. In rev-vdW-DF2 its top was over 0.1 eV lower (about 14% of a typical barrier) in 24, and that much higher in 11. Only 10 of the lower ones were converged saddles that lead to the products, and those were at most 0.5 eV lower.", "As a test of the program alone, VASP made r²SCAN+rVV10 single points on the same structures for 1099 steps of smaller fragments without spin. Its barriers differed from our DFT code's by a mean 0.004 eV (0.6% of their mean size), and by at most 0.03."], "outcome": "The top is a saddle that was converged on DFT's forces, with a negative curvature along its mode. DFT relaxations from its two sides gave the structures before and after it. Those could stop at 0.05 eV/Å, so either may be a shelf and no true minimum.", "top_above_the_reactants_eV": {"rev-vdW-DF2": 3.14, "r²SCAN+rVV10": 3.45, "optB88-vdW": 3.09, "RPBE": 3.48, "range": "0.39 eV, 12% of their mean size (0.36 eV without RPBE)"}, "reaction_energy_eV": {"rev-vdW-DF2": 1.91, "r²SCAN+rVV10": 1.93, "optB88-vdW": 1.81, "RPBE": 1.96, "range": "0.15 eV, 8% of their mean size (0.12 eV without RPBE)", "signs": "agree"}, "rates": {"about": "By transition-state theory, at kT/h over the highest in free energy of the top and the two sides, with no tunnelling, diffusion or count of equivalent paths. Where two fragments meet, a constant is per site, and is to be multiplied by both coverages. The adsorbate's atoms vibrate harmonically on a rigid slab, with imaginary modes and those under 50 cm⁻¹ raised to that, which understates the entropy of what is loosely bound.", "°C": [200, 300, 400], "forward": {"rev-vdW-DF2_zero_point_change_to_the_top_eV": -0.1, "rev-vdW-DF2_prefactor_over_the_top_at_300_°C_per_s": "7.5e+12", "log10_rate_constant_per_s": {"rev-vdW-DF2": [-19.6, -13.9, -9.8], "r²SCAN+rVV10": [-22.9, -16.6, -12.1], "optB88-vdW": [-19.1, -13.5, -9.5], "RPBE": [-23.2, -16.8, -12.4], "range": [4.1, 3.3, 2.9], "range_without_RPBE": [3.8, 3.1, 2.6]}}, "backward": {"rev-vdW-DF2_zero_point_change_to_the_top_eV": -0.05, "rev-vdW-DF2_prefactor_over_the_top_at_300_°C_per_s": "4.2e+12", "log10_rate_constant_per_s": {"rev-vdW-DF2": [0.0, 2.2, 3.8], "r²SCAN+rVV10": [-3.1, -0.3, 1.6], "optB88-vdW": [-0.6, 1.7, 3.4], "RPBE": [-3.1, -0.3, 1.6], "range": [3.1, 2.5, 2.2], "range_without_RPBE": [3.1, 2.5, 2.2]}}}, "in_rev-vdW-DF2": {"apart": {"CCN*": "C to 1 Si; N to 1 Si", "C2*": "C to 1 Si (×2)", "N*": "N to 2 Si"}, "along_the_path": {"before": {"eV_against_the_top_on_the_structures_mesh": -2.42, "parting_C2–N3_Å": 1.3, "bonded": "C to 1 Pt and 1 Si; N to 2 Si"}, "top": {"eV_against_the_top_on_the_structures_mesh": 0.0, "parting_C2–N3_Å": 2.16, "bonded": "C to 1 Pt and 1 Si; C to 1 Pt; N to 1 Pt and 2 Si"}, "after": {"eV_against_the_top_on_the_structures_mesh": -1.17, "parting_C2–N3_Å": 4.53, "bonded": "C to 1 Si (×2); N to 1 Pt and 2 Si"}}, "at_the_top": {"bonds_to_the_slab_Å": {"C1–Si(s)": [1.83], "C1–Pt(s)": [2.42], "C2–Pt(s)": [2.44], "N3–Si(s)": [1.77, 1.81], "N3–Pt(s)": [2.27]}, "own_bonds_Å": {"C1–C2": 1.28}, "bader_charge_e": -2.56, "bader_charges_e": {"C1": -0.94, "C2": -0.08, "N3": -1.54}, "work_function_eV": {"clean": 5.07, "with_it": 5.18}, "d_band_centre_of_the_bonded_atoms_when_clean_eV": -3.4, "largest_move_of_a_slab_atom_Å": 0.94, "wavenumbers_cm-1": "296i 179 200 245 276 416 514 619 1664", "structure_Å": "C1 0.00 0.00 1.09; C2 0.12 -1.27 1.24; N3 1.83 -2.50 0.74; Pt(s) -0.86 -0.94 -0.96; Si(s) -0.54 1.37 0.01; Pt(s) 1.91 -1.90 -1.45; Si(s) 1.72 -4.08 -0.05; Si(s) 3.46 -1.75 0.50"}}, "notes_on_the_results": {"doubts": ["N* moves an atom of the slab by 1.58 Å, so it doesn't simply lie on the face as that was cut.", "The top moves an atom of the slab by 0.94 Å, so it doesn't simply lie on the face as that was cut."]}, "run_times": ["a search for a fragment's poses with the learned potential PET-MAD (99 atoms): 716 s on 16 vCPUs (Intel Xeon).", "a search for a step's saddles with the learned potential PET-MAD (99 atoms): 1,482 s on 16 vCPUs (AMD EPYC).", "rev-vdW-DF2 search for a saddle and its ends in our DFT code, with the learned potential PET-MAD choosing the steps, 2 runs (99 atoms): 1,065 to 1,336 s each on 16 vCPUs (AMD EPYC).", "rev-vdW-DF2 relaxation of a slab in our DFT code (96 atoms): 43 s on 16 vCPUs (AMD EPYC).", "rev-vdW-DF2 single point on a slab in our DFT code, with a search for lower electronic states, 3 runs (96 to 99 atoms): 43 to 560 s each on 16 vCPUs (AMD EPYC, Intel Xeon).", "r²SCAN+rVV10 single point on a slab in our DFT code, with a search for lower electronic states, 2 runs (96 to 99 atoms): 148 to 204 s each on 16 vCPUs (AMD EPYC).", "optB88-vdW single point on a slab in our DFT code, with a search for lower electronic states, 2 runs (96 to 99 atoms): 41 to 54 s each on 16 vCPUs (AMD EPYC).", "RPBE single point on a slab in our DFT code, with a search for lower electronic states, 2 runs (96 to 99 atoms): 36 to 40 s each on 16 vCPUs (AMD EPYC).", "searches for saddles and their ends with a learned potential, and not DFT (99 atoms): 20 s on one shared H100.", "rev-vdW-DF2 force constants of an adsorbate by finite differences in our DFT code (99 atoms): 357 s on 16 vCPUs (AMD EPYC)."]}